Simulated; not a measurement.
{"formula": "C17H10AgF5N4O2", "space_group": "P-1", "property": "band gap", "method": {"name": "HSE06, without phonons or spin–orbit coupling, but for the values that name the coupling", "program": "dft", "known_error": "In our tests on 80 compounds of Cu or Ag, HSE06 missed the measured gap by 0.35 eV on average, and was usually too narrow."}, "notes": ["Coordinates of k are in the reciprocal axes of the conventional cell."], "structure": {"cell": {"a": 5.419, "b": 10.325, "c": 14.999, "alpha": 73.44, "beta": 87.53, "gamma": 83.77}, "sites": [["Ag", "2i", 0.1696, 0.0417, 0.3881], ["C", "2i", 0.0252, 0.3615, 0.0094], ["C", "2i", 0.0862, 0.3774, 0.5635], ["C", "2i", 0.1164, 0.5436, 0.4143], ["C", "2i", 0.1485, 0.586, 0.9347], ["C", "2i", 0.1706, 0.446, 0.9452], ["C", "2i", 0.1985, 0.6913, 0.6297], ["C", "2i", 0.2061, 0.4204, 0.4769], ["C", "2i", 0.2249, 0.811, 0.8236], ["C", "2i", 0.2452, 0.7846, 0.1863], ["C", "2i", 0.2658, 0.8386, 0.2726], ["C", "2i", 0.3011, 0.6755, 0.8659], ["C", "2i", 0.3329, 0.884, 0.0961], ["C", "2i", 0.3813, 0.8855, 0.7575], ["C", "2i", 0.4024, 0.6062, 0.6146], ["C", "2i", 0.4236, 0.3395, 0.4525], ["C", "2i", 0.4633, 0.3718, 0.1621], ["C", "2i", 0.4715, 0.2004, 0.498], ["O", "2i", 0.08, 0.9152, 0.2852], ["O", "2i", 0.4632, 0.8029, 0.3149], ["N", "2i", 0.1585, 0.8212, 0.5805], ["N", "2i", 0.3246, 0.8751, 0.516], ["N", "2i", 0.3231, 0.298, 0.2274], ["N", "2i", 0.4028, 0.1686, 0.2685], ["H", "2i", 0.044, 0.2542, 0.0147], ["H", "2i", 0.0468, 0.8599, 0.8379], ["H", "2i", 0.0566, 0.6565, 0.6818], ["H", "2i", 0.157, 0.2856, 0.6151], ["H", "2i", 0.2029, 0.5757, 0.3463], ["H", "2i", 0.298, 0.4028, 0.9012], ["H", "2i", 0.3311, 0.9921, 0.7233], ["H", "2i", 0.3444, 0.1475, 0.5498], ["H", "2i", 0.3818, 0.4746, 0.1303], ["H", "2i", 0.4188, 0.4997, 0.6534], ["F", "2i", 0.0109, 0.7606, 0.173], ["F", "2i", 0.1768, 0.9978, 0.0734], ["F", "2i", 0.3426, 0.8285, 0.0251], ["F", "2i", 0.3918, 0.665, 0.1962], ["F", "2i", 0.4409, 0.0831, 0.8937]], "relaxed_in": "r²SCAN+rVV10", "starting_structure": "a measured one from the Crystallography Open Database"}, "values": {"band_gap_eV": 2.82, "gap_type": "direct", "valence_top_at": "zone-boundary point k = (0.5, 0, 0)", "conduction_bottom_at": "zone-boundary point k = (0.5, 0, 0)", "least_direct_gap_eV": 2.82, "band_gap_with_spin_orbit_eV": 2.8}, "ground_state": {"method": "r²SCAN+rVV10", "program": "dft", "energy_above_hull_meV_per_atom": 345, "band_gap_eV": 1.69, "magnetic_order": "none"}, "notes_on_the_results": {"notes": ["The gap with spin–orbit coupling is HSE06's, less the 0.02 eV that the coupling takes from the gap in r²SCAN on this structure.", "The remaining notes are on the crystal's structure and ground state.", "Its volume ends 7% smaller than in the measured structure from which it began. The calculation leaves out thermal and zero-point expansion."]}, "run_times": {"this_property": ["HSE06 single point with band energies (78 atoms, 8 k-points, bands at 4 k-points): 32 s on 32 vCPUs (AMD EPYC).", "r²SCAN single point, 2 runs (78 atoms): 12 s (18 k-points) and 31 s (60 k-points) on 16 vCPUs (AMD EPYC).", "r²SCAN single point with band energies, 2 runs (78 atoms, 18 k-points): 28 s (bands at 24 k-points) and 37 s (bands at 57 k-points) on 16 vCPUs.", "r²SCAN+SOC single point with band energies (78 atoms, 18 k-points, with a search for the band edges over many further k-points): 60 s on 16 vCPUs (AMD EPYC).", "Together these used 62 vCPU-minutes.", "Of these, the runs added for a study of the band edges with spin–orbit coupling (methods run: r²SCAN, r²SCAN+SOC) used 45 vCPU-minutes.", "A calculation may also rest on runs that weren't added for it."]}}